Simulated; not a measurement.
{"formula": "SrPd3Si2", "space_group": "P6/mmm", "property": "optical response and colour of a metal", "method": {"name": "r²SCAN", "program": "dft", "known_error": "In our tests on 21 metals, its reflectance near 633 nm missed the measured one by 4 percentage points in the median, but by 19 to 28 in copper, TiN and AuAl₂, and in an earlier test by 38 in VN."}, "notes": ["The spectrum is that of independent particles, without local fields or spin–orbit coupling. The free electrons' damping isn't calculated, but taken as 0.1 eV. The transitions between bands are smeared by 0.1 eV, and their lifetimes, which would smooth peaks and dips, are left out.", "A reflectance is a flat surface's at normal incidence, and the colour is that of its mirror reflection in daylight. They and ε are means over polarisations. The film is free-standing and has that mean ε, and the sunlight is AM1.5G. The sphere is far smaller than the wavelength, and a value for a range is a mean over photon energy.", "The lowest plasmon is taken as the first energy at which ε₁ rises through zero with an ε₂ under 2, or under 5 if that zero is sharp. The strongest peak of energy loss can lie far higher. Over 8 eV ε₁ often grazes zero, so the plasmon can be many eV wide, and another zero could have counted. Its energy hasn't been tested against measurement."], "caution": "The crystal's structure or ground state is in some doubt; see the notes after the results.", "structure": {"cell": {"a": 5.752, "c": 3.724}, "sites": [["Sr", "1a", 0, 0, 0], ["Pd", "3g", 0.5, 0, 0.5], ["Si", "2c", "1/3", "2/3", 0]], "relaxed_in": "r²SCAN", "starting_structure": "a calculated one from the Alexandria database"}, "values": {"unscreened_plasma_energy_of_free_electrons_eV": 5.04, "least_unscreened_plasma_energy_over_polarisations_eV": 3.83, "polarisation_of_plasmon_and_onset": "along c", "lowest_plasmon_eV": 13.89, "interband_onset_eV": null, "reflectance_percent": {"450 nm": 43, "550 nm": 50, "633 nm": 51, "650 nm": 52}, "permittivity_at_633_nm": {"ε1": -4.6, "ε2": 11}, "interband_ε2": {"0.5 eV": 63, "0.75 eV": 41, "1 eV": 25, "1.25 eV": 14, "1.5 eV": 13, "2 eV": 11, "3 eV": 6.2, "5 eV": 5.7}, "plasmonic_quality_−ε1/ε2_at_633_nm": 0.42, "colour_CIELAB": {"L*": 76, "a*": 0, "b*": 7, "C*": 7}, "sunlight_absorbed_by_an_opaque_piece_percent": 41, "daylight_through_a_10_nm_film_percent": 40, "width_of_hyperbolic_range_eV": 0.0, "absorption_of_a_small_sphere_in_water_um2_per_um3": {"400 to 700 nm": 24, "700 to 1350 nm": 8.4}, "mean_interband_ε2_from_800_to_2500_nm": 29}, "ground_state": {"method": "r²SCAN", "program": "dft", "energy_above_hull_meV_per_atom": 55, "magnetic_order": "none"}, "notes_on_the_results": {"notes": ["The free electrons' plasma energy is 5.04 eV (3.8 across c and 6.9 along c). The plasmon is given for light polarised along c, where the crystal conducts best. That polarisation's ε₁ first rises through zero at 4.09 eV, but with an ε₂ of 3.7 that is too damped to count as a plasmon. With such a loss a zero counts only if its width is under a fifth of its energy, and this one's width is 1.35 eV. The lowest zero that is sharp, or has little loss, is the plasmon at 13.89 eV.", "Up to 8 eV, the mean ε₂ of the transitions between bands has a local peak of 63 at 0.5 eV. For light polarised along c, the ε₂ of the transitions between bands is already over 1 at 0.3 eV, the lowest energy that is looked at, so no onset is given. A clear window, in which it stays under 1 just above the plasmon, is looked for only where the plasmon lies under 5 eV.", "At 633 nm, by axis, ε is −0.13 + 9.2i across c and −14 + 14i along c. Depending on the polarisation, it reflects 41% across c and 71% along c, a contrast of 30 points.", "The absorption of a small sphere of it in water has no strong, clear peak between 0.5 and 5 eV, but rises to 49 μm² per μm³ by 5 eV. The sphere's plasmon needs ε₁ near −3.5 and a small ε₂.", "From 2.34 eV to 4.09 eV, ε₁ is negative for one polarisation and positive for another, and that is the widest of several such stretches. But to count as hyperbolic it has to be larger in size than ε₂ in both, and no such range is 0.05 eV wide. Within that stretch it comes nearest at 3.76 eV, where ε is 3.4 + 6.5i across c and −2.1 + 3.8i along c.", "The remaining notes are on the crystal's structure and ground state.", "The crystal lies 55 meV per atom above another structure of this formula, one built by analogy with a form of NaPd₃Si₂, in space group Imm2."]}, "run_times": {"this_property": ["r²SCAN single point with independent-particle optics (6 atoms, 768 k-points, 90 bands, k·p interpolation between the k-points): 76 s on 4 vCPUs (Intel Xeon)."]}}